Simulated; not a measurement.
{"formula": "V6Mo5Sb", "space_group": "Immm", "property": "relaxed structure and formation energy", "method": {"name": "r²SCAN", "program": "dft", "known_error": "On alloys and other crystals with few anions or none in our tests, it missed measured formation enthalpies by 0.05 eV per atom and volumes by 1.5% on average. Its competing phases and elements may have used any of our builds. Put on one zero, their energies agreed within 0.13 meV per atom in nine of ten, but about one magnetic run in fifty ended in another state."}, "notes": ["A learned potential took the relaxation's first steps, and DFT finished it. No distortion of lower symmetry was looked for, except any that an order of spins or orbitals brings, so the crystal may be unstable against one.", "The values with spin–orbit coupling rest on a further run, with no atom moved. All the others leave it out.", "The hull is built from a list of measured and predicted phases of these elements, in the same method. Most of those were relaxed by a learned potential and then loosely by DFT, which in a few left the potential's cell as it was.", "In our tests the cohesive energies of 22 transition metals missed by 0.4 eV per atom on average, and a compound carries its elements' errors in proportion.", "The states at the Fermi level are averaged over about 0.1 eV.", "A label such as V1 counts that element's sites, in the structure's order.", "The formation energy is relative to bcc V, bcc Mo and rhombohedral Sb.", "Our list of phases has no other structure of this formula, so none was compared."], "values": {"formation_energy_eV_per_atom": -0.134, "energy_above_hull_meV_per_atom": 48, "cohesive_energy_eV_per_atom": 5.03, "band_gap_eV": 0.0, "states_at_fermi_level_per_eV_per_atom": 0.6, "unenhanced_sommerfeld_coefficient_mJ_per_K2_per_mol_of_atoms": 1.42, "density_g_per_cm3": 8.54, "volume_Å3_per_atom": 14.7, "magnetic_order": "none", "formation_energy_with_spin_orbit_eV_per_atom": -0.133, "band_gap_with_spin_orbit_eV": 0.0, "states_at_fermi_level_with_spin_orbit_per_eV_per_atom": 0.6, "dimensions_of_bonding": 3, "is_polar": false, "nearest_neighbours_Å": {"V–Mo": 2.61, "V–Sb": 2.74}, "neighbours": {"V1": "6 Mo (2 at 2.61, 2 at 2.63 and 2 at 2.69 Å), 2 Sb at 2.74 Å and 6 V (1 at 2.86, 4 at 3.13 and 1 at 3.33 Å)", "V2": "7 Mo at 2.62 to 2.71 Å, 1 Sb at 2.75 Å and 6 V at 2.99 to 3.17 Å", "Mo1": "8 V (4 at 2.61 and 4 at 2.71 Å), 2 Sb at 3.10 Å and 4 Mo at 3.10 Å", "Mo2": "8 V (2 at 2.62, 2 at 2.63 and 4 at 2.65 Å) and 6 Mo (4 at 3.10 and 2 at 3.11 Å)", "Mo3": "8 V (2 at 2.65, 2 at 2.69 and 4 at 2.70 Å), 2 Sb at 3.04 Å and 4 Mo (2 at 3.10 and 2 at 3.11 Å)", "Sb": "8 V (4 at 2.74 and 4 at 2.75 Å) and 6 Mo (4 at 3.04 and 2 at 3.10 Å)"}, "lowest_mixture_of_other_formulas": [{"formula": "V2Mo3", "space_group": "R-3m", "share_of_atoms": 0.417, "formation_energy_eV_per_atom": -0.137, "structure_is_from": "Alexandria"}, {"formula": "V3Sb", "space_group": "Pm-3n", "share_of_atoms": 0.333, "formation_energy_eV_per_atom": -0.278, "structure_is_from": "the Materials Project"}, {"formula": "VMo2", "space_group": "I4/mmm", "share_of_atoms": 0.25, "formation_energy_eV_per_atom": -0.131, "structure_is_from": "Alexandria"}], "energy_above_that_mixture_meV_per_atom": 48}, "structure": {"cell": {"a": 4.363, "b": 6.191, "c": 13.065}, "sites": [["V", "4g", 0, 0.2311, 0], ["V", "8l", 0, 0.2559, 0.3281], ["Mo", "2b", 0, 0.5, 0.5], ["Mo", "4i", 0, 0, 0.1689], ["Mo", "4j", 0.5, 0, 0.3381], ["Sb", "2c", 0.5, 0.5, 0]], "relaxed_in": "r²SCAN", "before_relaxation": {"source": "a calculated one from the Alexandria database", "space_group": "Immm", "cell": {"a": 4.384, "b": 6.231, "c": 13.13}, "sites": [["V", "4g", 0, 0.2306, 0], ["V", "8l", 0, 0.2561, 0.3281], ["Mo", "2b", 0, 0.5, 0.5], ["Mo", "4i", 0, 0, 0.1688], ["Mo", "4j", 0.5, 0, 0.3374], ["Sb", "2c", 0.5, 0.5, 0]]}}, "notes_on_the_results": {"notes": ["No lower state came from starting with parallel or opposed spins."]}, "run_times": {"relaxation_and_ground_state": ["The learned potential PET-OMat, first guess at the structure, which DFT may not use (12 atoms): 10 s on 4 vCPUs (Intel Xeon).", "r²SCAN single point, 9 runs (12 atoms): from 14 s (200 k-points, light settings) to 48 s (200 k-points, spin-polarised, light settings) on 4 vCPUs (AMD EPYC), summing to 3.8 min.", "r²SCAN single point, 2 runs (24 atoms, 100 k-points, spin-polarised, light settings): 19 to 20 s each on 16 vCPUs (AMD EPYC).", "r²SCAN relaxation, 2 runs (12 atoms, 4 steps): 10 s (192 k-points) and 17 s (480 k-points) on 16 vCPUs (AMD EPYC).", "r²SCAN single point with band energies (12 atoms, 243 k-points, bands at 220 k-points): 15 s on 16 vCPUs (AMD EPYC).", "r²SCAN single point with density of states (12 atoms, 135 k-points, 1,080-point k-mesh for the density of states): 13 s on 16 vCPUs (AMD EPYC).", "r²SCAN+SOC single point with density of states (12 atoms, 135 k-points, 1,080-point k-mesh for the density of states): 36 s on 16 vCPUs (AMD EPYC).", "Together these used 51 vCPU-minutes."]}}